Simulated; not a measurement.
{"formula": "Gd3ReO7", "space_group": "Cmcm", "property": "magnetic ordering temperature, exchange couplings and magnons", "method": {"name": "r²SCAN fit to collinear orders' energies, with a classical Monte Carlo", "program": "The DFT code and UppASD 6.0.2", "known_error": "On insulators in our tests, it came within a quarter of the measured ordering temperature for 8 of 17, and was mostly too high."}, "notes": ["These values belong to the calculated collinear order, which may well not be the real one, and another order would have others.", "The couplings are from the energies of collinear orders, with the relaxed crystal held. 23 runs were made, in cells of up to 44 atoms. The k-meshes have 36 to 60 points.", "The Curie–Weiss temperature is much rougher than an ordering temperature, and can have the wrong sign where couplings compete.", "A coupling's neighbours are the number of such pairs that an atom of its first site has, on average.", "An element's sites are numbered as they come in the structure.", "The values leave out spin–orbit coupling.", "The remaining notes are on the crystal's structure and ground state.", "The magnetic orders were compared without spin–orbit coupling, which is strong on Re, and can change which is lowest.", "r²SCAN can choose the wrong magnetic order, or give one to a crystal that really has none."], "caution": "Some of these results are doubtful; see the notes after them.", "values": {"neel_temperature_K": null, "mean_field_temperature_K": null, "curie_weiss_temperature_K": -16, "model_keeps_the_order": null, "magnon_bandwidth_meV": null, "mean_spins_with_what_they_induce_μB": {"Gd1": 7.0, "Gd2": 7.0, "Re": 2.0}, "chief_couplings": [{"pair": "Gd1–Gd2", "distance_Å": 3.73, "neighbours": 4, "spins": "half opposed", "J_meV": -0.5}, {"pair": "Gd1–Gd2", "distance_Å": 3.78, "neighbours": 4, "spins": "half opposed", "J_meV": -0.44}, {"pair": "Re–Re", "distance_Å": 3.75, "neighbours": 2, "spins": "opposed", "J_meV": -37.3}, {"pair": "Gd1–Re", "distance_Å": 5.24, "neighbours": 2, "spins": "parallel", "J_meV": 3.1}, {"pair": "Gd1–Re", "distance_Å": 5.24, "neighbours": 2, "spins": "parallel", "J_meV": -2.1}]}, "structure": {"cell": {"a": 10.603, "b": 7.307, "c": 7.51}, "sites": [["Gd", "4a", 0, 0, 0], ["Gd", "8g", 0.2237, 0.2976, 0.25], ["Re", "4b", 0, 0.5, 0], ["O", "4c", 0, 0.4163, 0.25], ["O", "8g", 0.1318, 0.0223, 0.25], ["O", "16h", 0.1276, 0.3118, 0.5376]], "relaxed_in": "r²SCAN", "starting_structure": "a measured one from the Crystallography Open Database"}, "ground_state": {"method": "r²SCAN", "program": "dft", "energy_above_hull_meV_per_atom": 30, "magnetic_order": "antiferromagnetic", "kind_of_order_is_decided_in_this_method": false}, "notes_on_the_results": {"notes": ["They are fitted to E = −Σ J e·e over pairs of unit vectors, so a positive J favours parallel spins. There are 16 couplings, out to 5.9 Å, which take in those of longer bonds. Of the couplings, 11 are too small to tell from none, and taken as none. The fit misses the energies by 0.33 meV per spin, where those energies span 21 meV per spin. With only 7 of the couplings it misses by 0.79, so the others may be standing in for something else, and the results are rough.", "All of one atom's couplings add up to: Gd1 +1.93, Gd2 0.00, Re +76.5 meV. In such a sum each counts as positive where it favours this order. In the model, parallel spins lie 20 meV per spin above this order, with the structure held.", "Cooled in UppASD, the model ends in a spiral or canted state, 0.65 meV per spin below this order. That gain is 6.2% of the cooled state's energy. In that state the Gd1–Gd2 pairs at 3.73 Å that are parallel in this order have a mean cosine of −0.78, and the Gd1–Re pairs at 5.24 Å that are parallel in this order have a mean cosine of +0.32. The gain is under twice what the fit misses its own energies by, so it doesn't show which state is really lower.", "In a classical Monte Carlo (UppASD) the cooled state orders at 14 K, against 289 K in mean field. Since that state isn't the collinear order that was calculated, neither of its temperatures is given as a value. Many other orders have almost the same energy, and the order in which the simulated sample began may only be frozen in, so the Monte Carlo's figure is an upper bound.", "With the same couplings, quantum spins that all had one S would have mean-field and Curie–Weiss temperatures (S + 1)/S times as large as these classical ones. But the model's moments differ in size, and if the real spins do too, no such factor holds.", "The remaining notes are on the crystal's structure and ground state.", "The magnetic order is undecided, since the lowest states are too close to rank with confidence.", "The gap depends on the order: in r²SCAN and on the same k-points, another state, with a net moment of 7.0 μB per formula unit, has a gap that is 0.06 eV narrower.", "Without a U, the gap in r²SCAN of a compound with moments on an open d shell can be several times too narrow."]}, "run_times": {"this_property": ["r²SCAN single point, 19 runs (spin-polarised): from 18 s to 63 s (both of those: 44 atoms, 36 k-points) on 16 vCPUs (AMD EPYC), summing to 8.8 min.", "r²SCAN single point, 4 runs (22 atoms, 60 k-points, spin-polarised): 51 to 57 s each on 4 vCPUs (AMD EPYC), summing to 3.6 min.", "UppASD, classical Heisenberg Monte Carlo temperature scan with the model's ground state (8 spins and 26 couplings per cell, supercells of some thousands of spins): 57 s on 16 vCPUs (AMD EPYC).", "Together these used 2.8 vCPU-hours."]}}